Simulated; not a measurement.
{"material": "amorphous Ca₀.₆Sr₀.₄O₁ on GaN", "family": "amorphous insulators on GaN and silicon carbide", "design": {"channel": "GaN", "host": "Ca", "guest": "Sr", "share": 0.4, "nitrogen": 0}, "what": "one cell of amorphous Ca₀.₆Sr₀.₄O₁", "formula": "Ca33Sr22O55", "method": "Quenched from the melt with the learned potential PET-MAD, which also gave the vibrations, and relaxed with its cell in r²SCAN (our DFT code). The gap with vibrations is from one snapshot, so its difference from the gap at rest is noisy. A gap is at Γ. It passes over one filled level for every 20 anions, and up to as many empty ones that are spread over fewer than ten atoms. Our DFT code is version 0.2.0, and VASP is version 6.6.1, in our patched build r10. PET-MAD gives forces in two ways, as the gradient of its energy and by a quicker direct prediction, which needn't agree with it. This cell was quenched with the gradient, and the glasses in the method's own check against measurements with the direct forces. The optical permittivity is from r²SCAN in VASP.", "check_against_measurements": {"summary": "Barriers for holes were compared with 18 photoemission values from three groups, mostly of simple oxides on GaN. A change of insulator within one group's values was 0.63 eV off, against 1.03 eV for predicting no change, but among the metal oxides alone it was hardly better than predicting no change. Barriers for electrons failed the same check (1.6 eV off, no better than no change), and oxynitrides, the interface's own dipole and the other properties are unchecked.", "properties": {"barrier for holes": {"bar": "missed, with an error in a change of 0.63 eV, where 0.5 was allowed and predicting no change gives 1.03", "least_change_taken_as_resolved": "0.65 eV"}}, "failed": {"barrier for electrons": "an error in a change of 1.63 eV, against a bar of 0.50 and 1.60 for predicting no change"}}, "known_limit": "Against 12 measured cases on GaN and SiC, ten of this method's conduction edges were within about 0.8 eV, as often high as low. MgO's was about 3 eV too low, and that of an oxide of Al and Ti 1.5 eV too high. So a change in the barrier for electrons between insulators was no better than predicting none.", "caveats": ["By our own rule, a cell is partly crystallised if its cations' strongest Bragg peak is over half a perfect crystal's. Glassy ones have 0.15 to 0.4 of it, and some lie between.", "The hybrid's gaps of these glasses can miss those of real films by about 2 eV either way. Silica's is 9.9 eV against a measured 8.9 (Afanas'ev and Stesmans, 2000), and MgO's barriers on GaN are 2.3 eV for holes and 0.1 for electrons, against a measured 1.2 and 2.8 (Supardan and colleagues, 2019)."], "quench_ps": 14.1, "partly_crystallised": false, "density_g_cm3": 3.575, "optical_permittivity_zz": 3.345, "gap_ev": {"r2scan": 3.158, "hse06": 4.076, "dielectric_dependent_pbe0": 5.216, "dielectric_dependent_pbe0_with_vibrations": 4.91}, "cations": {"Ca": {"anions_around": 4.788, "median_bond_angstrom": 2.314}, "Sr": {"anions_around": 5.318, "median_bond_angstrom": 2.517}}, "largest_force_left_ev_angstrom": 0.027, "structure_from_learned_potential": {"lattice_angstrom": [[12.47, 0.0, 0.0], [0.0, 12.47, 0.0], [0.0, 0.0, 12.47]], "sites_fractional": [["O", 0.7777, 0.1462, 0.5289], ["Ca", 0.5411, 0.015, 0.3688], ["O", 0.1618, 0.7816, 0.9359], ["O", 0.238, 0.6546, 0.1795], ["Ca", 0.1903, 0.2447, 0.4413], ["O", 0.3872, 0.8723, 0.0373], ["Ca", 0.3077, 0.71, 0.028], ["O", 0.1867, 0.2414, 0.8929], ["O", 0.0409, 0.2265, 0.0977], ["Ca", 0.0315, 0.3192, 0.2516], ["O", 0.0486, 0.4674, 0.7746], ["Sr", 0.593, 0.23, 0.5064], ["O", 0.2062, 0.1555, 0.2724], ["Ca", 0.2597, 0.0028, 0.3868], ["O", 0.8891, 0.0401, 0.169], ["O", 0.4827, 0.2795, 0.6525], ["O", 0.3865, 0.1673, 0.0734], ["Ca", 0.0637, 0.8394, 0.0793], ["Ca", 0.8614, 0.2062, 0.1082], ["O", 0.0965, 0.7668, 0.6703], ["Sr", 0.4088, 0.2727, 0.2614], ["Ca", 0.146, 0.5233, 0.1204], ["Ca", 0.0259, 0.8096, 0.3541], ["Sr", 0.7566, 0.7587, 0.3621], ["Ca", 0.2137, 0.6637, 0.5388], ["Sr", 0.1411, 0.6297, 0.8115], ["O", 0.8451, 0.5266, 0.9468], ["O", 0.276, 0.5556, 0.6834], ["Ca", 0.6937, 0.5204, 0.5596], ["Ca", 0.839, 0.21, 0.7309], ["O", 0.151, 0.9091, 0.2664], ["O", 0.9887, 0.4738, 0.177], ["Sr", 0.4564, 0.7597, 0.5185], ["O", 0.4122, 0.3643, 0.8723], ["O", 0.4834, 0.6884, 0.2441], ["Sr", 0.433, 0.6202, 0.7836], ["Sr", 0.5349, 0.8819, 0.9102], ["Sr", 0.5814, 0.1422, 0.1016], ["O", 0.5954, 0.1731, 0.3002], ["Ca", 0.1975, 0.9144, 0.6246], ["O", 0.498, 0.4473, 0.2137], ["Ca", 0.3492, 0.5371, 0.2665], ["Ca", 0.0678, 0.0605, 0.1992], ["O", 0.3693, 0.5963, 0.4394], ["O", 0.6986, 0.2891, 0.0851], ["Sr", 0.9523, 0.5279, 0.3696], ["O", 0.2217, 0.3089, 0.6262], ["Ca", 0.7593, 0.3634, 0.94], ["Ca", 0.0716, 0.4167, 0.6029], ["O", 0.6991, 0.74, 0.0502], ["O", 0.0534, 0.3644, 0.4237], ["O", 0.1989, 0.0789, 0.5376], ["O", 0.9126, 0.8607, 0.9595], ["Ca", 0.2427, 0.395, 0.7939], ["Sr", 0.3858, 0.4277, 0.5529], ["O", 0.6104, 0.4138, 0.4515], ["Sr", 0.8606, 0.4968, 0.7453], ["O", 0.1554, 0.0054, 0.0465], ["O", 0.4166, 0.024, 0.8283], ["Sr", 0.7872, 0.0843, 0.3328], ["O", 0.6513, 0.982, 0.0281], ["O", 0.8625, 0.264, 0.2975], ["Sr", 0.1058, 0.159, 0.6902], ["Ca", 0.2178, 0.2383, 0.0915], ["Sr", 0.5469, 0.8501, 0.1643], ["O", 0.2766, 0.8315, 0.4868], ["Ca", 0.8015, 0.8878, 0.123], ["Ca", 0.8135, 0.7095, 0.9112], ["Ca", 0.9475, 0.7033, 0.5844], ["O", 0.6836, 0.9208, 0.7488], ["O", 0.3667, 0.2699, 0.4413], ["O", 0.2618, 0.3952, 0.1732], ["Sr", 0.3083, 0.7788, 0.2989], ["O", 0.4851, 0.7934, 0.7083], ["O", 0.4826, 0.0406, 0.5329], ["Ca", 0.5192, 0.9754, 0.6906], ["Ca", 0.2633, 0.9364, 0.9058], ["Ca", 0.5586, 0.3829, 0.7656], ["Sr", 0.0262, 0.3824, 0.9462], ["O", 0.6384, 0.688, 0.4999], ["O", 0.2071, 0.5036, 0.9539], ["O", 0.8828, 0.2307, 0.9191], ["Sr", 0.8551, 0.6021, 0.132], ["O", 0.8355, 0.6981, 0.7329], ["O", 0.89, 0.8408, 0.4781], ["O", 0.0628, 0.6573, 0.4459], ["O", 0.4448, 0.6089, 0.9755], ["O", 0.9265, 0.7681, 0.2083], ["Ca", 0.3601, 0.1692, 0.5919], ["Ca", 0.5643, 0.5691, 0.3592], ["Ca", 0.3132, 0.0074, 0.1384], ["Ca", 0.0212, 0.8715, 0.8059], ["O", 0.8765, 0.5032, 0.5467], ["O", 0.7312, 0.3478, 0.7658], ["O", 0.4065, 0.9515, 0.28], ["O", 0.5932, 0.5565, 0.7083], ["O", 0.9224, 0.0363, 0.7554], ["O", 0.7324, 0.5674, 0.2749], ["Ca", 0.3731, 0.4473, 0.0203], ["Ca", 0.8844, 0.2971, 0.4841], ["O", 0.1509, 0.991, 0.7825], ["Sr", 0.5846, 0.5916, 0.1039], ["Ca", 0.6629, 0.7362, 0.6817], ["Sr", 0.8203, 0.9715, 0.6059], ["Ca", 0.3701, 0.1887, 0.8888], ["Sr", 0.0454, 0.1085, 0.928], ["Sr", 0.7882, 0.0018, 0.8911], ["Sr", 0.6855, 0.3631, 0.2663], ["O", 0.6792, 0.9189, 0.2921], ["O", 0.9665, 0.2782, 0.6387]]}, "structure_after_r2scan": {"lattice_angstrom": [[12.304, 0.343, 0.45], [0.343, 12.417, 0.236], [0.45, 0.236, 12.585]], "sites_fractional": [["O", 0.7711, 0.125, 0.5299], ["Ca", 0.525, 0.0088, 0.355], ["O", 0.2062, 0.7841, 0.9141], ["O", 0.2113, 0.6919, 0.1616], ["Ca", 0.1845, 0.2614, 0.4408], ["O", 0.4254, 0.8581, 0.0174], ["Ca", 0.3361, 0.7132, 0.0253], ["O", 0.1951, 0.2459, 0.8739], ["O", 0.036, 0.2365, 0.0912], ["Ca", 0.0223, 0.3173, 0.2542], ["O", 0.0305, 0.4854, 0.7676], ["Sr", 0.5783, 0.2027, 0.4991], ["O", 0.1821, 0.1859, 0.2675], ["Ca", 0.247, 0.0354, 0.3517], ["O", 0.8928, 0.0288, 0.163], ["O", 0.4754, 0.2071, 0.6766], ["O", 0.3966, 0.2078, 0.0526], ["Ca", 0.1037, 0.8339, 0.069], ["Ca", 0.8574, 0.2039, 0.1198], ["O", 0.0805, 0.7818, 0.6778], ["Sr", 0.4083, 0.281, 0.2545], ["Ca", 0.141, 0.5402, 0.1156], ["Ca", 0.0124, 0.8053, 0.3587], ["Sr", 0.7462, 0.7586, 0.3869], ["Ca", 0.2243, 0.6587, 0.5303], ["Sr", 0.1406, 0.6365, 0.8066], ["O", 0.8311, 0.514, 0.9604], ["O", 0.2835, 0.5667, 0.6809], ["Ca", 0.6894, 0.5268, 0.5257], ["Ca", 0.8262, 0.193, 0.7509], ["O", 0.1314, 0.9228, 0.2903], ["O", 0.9881, 0.4793, 0.1808], ["Sr", 0.4488, 0.8247, 0.5625], ["O", 0.4084, 0.3906, 0.8196], ["O", 0.4649, 0.6827, 0.2224], ["Sr", 0.4399, 0.5912, 0.7875], ["Sr", 0.5887, 0.8885, 0.9042], ["Sr", 0.5878, 0.1439, 0.1015], ["O", 0.5963, 0.1644, 0.3019], ["Ca", 0.162, 0.919, 0.5814], ["O", 0.5031, 0.4479, 0.2459], ["Ca", 0.3408, 0.5451, 0.2481], ["Ca", 0.066, 0.0625, 0.1941], ["O", 0.3463, 0.5665, 0.4208], ["O", 0.6915, 0.2999, 0.1072], ["Sr", 0.9527, 0.5427, 0.3769], ["O", 0.2042, 0.3231, 0.6118], ["Ca", 0.7453, 0.3543, 0.949], ["Ca", 0.0336, 0.4207, 0.6016], ["O", 0.7068, 0.7272, 0.0619], ["O", 0.0289, 0.365, 0.4248], ["O", 0.1787, 0.0917, 0.514], ["O", 0.9462, 0.839, 0.9703], ["Ca", 0.2247, 0.403, 0.7735], ["Sr", 0.3741, 0.4134, 0.5422], ["O", 0.5816, 0.3931, 0.51], ["Sr", 0.8182, 0.5022, 0.7513], ["O", 0.17, 0.0062, 0.0484], ["O", 0.4482, 0.0337, 0.8638], ["Sr", 0.7863, 0.0595, 0.341], ["O", 0.6713, 0.9777, 0.0441], ["O", 0.8598, 0.2418, 0.3033], ["Sr", 0.1066, 0.1629, 0.6887], ["Ca", 0.2165, 0.2521, 0.0951], ["Sr", 0.5565, 0.8419, 0.1576], ["O", 0.284, 0.8289, 0.4786], ["Ca", 0.8119, 0.8731, 0.1386], ["Ca", 0.8347, 0.7023, 0.9227], ["Ca", 0.9434, 0.7031, 0.6027], ["O", 0.7126, 0.0044, 0.7774], ["O", 0.3723, 0.2391, 0.4395], ["O", 0.2655, 0.4098, 0.1643], ["Sr", 0.2985, 0.7982, 0.2887], ["O", 0.4923, 0.8016, 0.75], ["O", 0.4908, 0.0115, 0.537], ["Ca", 0.5527, 0.0438, 0.7093], ["Ca", 0.3383, 0.8996, 0.8374], ["Ca", 0.5655, 0.3651, 0.7111], ["Sr", 0.0103, 0.4023, 0.949], ["O", 0.5975, 0.6971, 0.5058], ["O", 0.1851, 0.4934, 0.9479], ["O", 0.8688, 0.2099, 0.9327], ["Sr", 0.8312, 0.5912, 0.1581], ["O", 0.8097, 0.7129, 0.7506], ["O", 0.8766, 0.8418, 0.4909], ["O", 0.065, 0.6597, 0.4577], ["O", 0.4435, 0.5714, 0.9826], ["O", 0.8995, 0.7418, 0.2455], ["Ca", 0.3442, 0.1275, 0.5861], ["Ca", 0.5281, 0.5865, 0.3675], ["Ca", 0.3522, 0.017, 0.0634], ["Ca", 0.0737, 0.8875, 0.8165], ["O", 0.8665, 0.5362, 0.5604], ["O", 0.7163, 0.3321, 0.7838], ["O", 0.3999, 0.9755, 0.2427], ["O", 0.6192, 0.5464, 0.7032], ["O", 0.9678, 0.0372, 0.7701], ["O", 0.7254, 0.5507, 0.3299], ["Ca", 0.3575, 0.4225, 0.9908], ["Ca", 0.8826, 0.262, 0.4853], ["O", 0.224, 0.9859, 0.7271], ["Sr", 0.5805, 0.5682, 0.0978], ["Ca", 0.6515, 0.7182, 0.679], ["Sr", 0.8453, 0.969, 0.6328], ["Ca", 0.3836, 0.2051, 0.8548], ["Sr", 0.0644, 0.1252, 0.9365], ["Sr", 0.8296, 0.0095, 0.9248], ["Sr", 0.6778, 0.3547, 0.2886], ["O", 0.6723, 0.9093, 0.2931], ["O", 0.9475, 0.2706, 0.6434]]}, "run_times": ["r²SCAN and HSE06 on the channel's crystal in our DFT code (4 atoms): 11 s on 16 vCPUs (Intel Xeon).", "melt and quench of the insulator on the channel with PET-MAD, 10 runs (287 atoms): 620 to 2,067 s each on 16 vCPUs (AMD EPYC, Intel Xeon).", "r²SCAN relaxation of the stack in our DFT code, 10 runs (377 atoms): 573 to 1,447 s each on 16 vCPUs (AMD EPYC, Intel Xeon).", "melt, quench and vibrations of the glass with PET-MAD, on its energy's gradient, 6 runs (110 atoms): 2,946 to 3,278 s each on 4 vCPUs (AMD EPYC).", "r²SCAN relaxation of the glass in our DFT code, 6 runs (110 atoms): 135 to 673 s each on 16 vCPUs (AMD EPYC, Intel Xeon).", "levels of the glass in our DFT code, once with HSE06 and twice with dielectric-dependent PBE0, 6 runs (110 atoms): 306 to 727 s each on 16 vCPUs (AMD EPYC, Intel Xeon)."]}